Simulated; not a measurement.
{"property": "migration barrier of a dopant or an impurity", "host": "Y3Al5O12", "host_structure": "garnet", "guest": "Si", "defect": "interstitial Si", "charge": 4, "unpaired_electrons": 0, "choice_of_charge": "A rough first look in r²SCAN tried the charges +4, +2 and 0. This one was taken as the lowest of those over part of the gap. It needn't be the stable one at a given Fermi level.", "definition": "The highest point of the lowest path that was found on which the guest can travel without end in at least one direction, counted from the defect's lowest form (a form is a relaxed local minimum), at a fixed charge and spin. As for diffusion in equilibrium, the path needn't pass through that form, though a guest that starts there has to get out of it first. The guest may take a host atom's site while that atom stays beside it (within 3.3 Å for the lowest form, unless the path has a lower one, and about 4.7 Å on the way, or 0.3 Å more in the larger cell). It leaves out the energy to form the defect, and any trapping at others.", "method": "Plane-wave PAW DFT in our DFT code, on the host's r²SCAN lattice, with the supercell fixed and all atoms free. Forms were relaxed from many starts and joined by climbing-image elastic bands, in r²SCAN at 420 eV, in 80 sites with one mean-value k-point. The search then went on from its low forms and hops in 320 sites with the Γ point. In all it took 203 relaxations and 184 bands in r²SCAN. r²SCAN's barrier is from single points on the deciding structures, at 520 eV with one mean-value k-point. HSE06's adds to each of those the change from r²SCAN to HSE06 in the 80-site cell, where both relaxed the forms and the bands. HSE06 had no search of its own. The barrier has no spin polarisation. Single points at 420 eV, with the searches' k-points, then tested the lowest form and the highest saddle against r²SCAN's triplet and, if that lay under 2.5 eV above, against a start with opposite spins. Warnings about magnetism can come from those. A charged cell has a uniform background, and no correction, which would nearly cancel in a barrier. There is no zero-point, thermal, spin–orbit or added dispersion term.", "known_errors": "Against measured barriers of interstitials, r²SCAN missed 13 in covalent semiconductors, mostly silicon, by 0.11 eV on average (at worst 0.75 too low); 5 of H, Li and He in TiO₂, SnO₂ and In₂O₃ by 0.42 eV on average (at worst 1.15 too low); and 10 loosely measured ones, most in nitrides, by 0.43 eV on average (at worst 1.15 too low). HSE06 did about as well. None was of a halogen or in HfO₂, ZrO₂ or Al₂O₃, and a measured barrier can include trapping or be along a harder direction. The search can miss a lower form or path. A second one, with other random starts and twice the effort, moved 3 of 97 barriers by over 0.1 eV. VASP, on the same structures, came within 0.02 eV of 18 r²SCAN barriers of closed-shell defects in hosts with a gap, on average, and 0.11 at worst.", "migration_barrier_eV": {"r2SCAN": 2.01, "HSE06": 1.97}, "r2SCAN_barrier_is_for_travel": "in all three dimensions", "directions": {"about": "These are r²SCAN's as relaxed, and those by extent count from form A. Directions and planes are in the conventional cell, and stand for their equivalents, which together may span more dimensions than one path does. All but the lowest had a lighter search, and so are upper bounds.", "r2SCAN_barriers_by_extent_of_travel_eV": {"in all three dimensions": 2.01}, "if_it_never_rests_on_a_host_site": {"r2SCAN_barrier_eV": 1.44, "from_a_form_whose_r2SCAN_energy_is_eV": 1.14, "which_is": "Si between the sites, with a displaced Al atom 2.7 Å from it. Nearest to the guest are 4 O at 1.59 to 1.68 Å."}}, "path": {"about": "Structures and energies here are r²SCAN's as relaxed, before the final single points, and energies count from form A. A letter stands for all of a form's copies by symmetry, and a hop may be taken either way. Up to five of the lowest forms are listed, with those on the path. Other atoms than those named may lie well off their sites.", "forms": {"A": {"r2SCAN_energy_eV": 0.0, "is": "Si on a site of Al, with a displaced Al atom 4.1 Å from it. Nearest to the guest are 4 O at 1.64 to 1.65 Å."}, "B": {"r2SCAN_energy_eV": 0.58, "is": "Si on a site of Al, with a displaced Al atom 3.0 Å from it. Nearest to the guest are 4 O at 1.62 to 1.67 Å."}, "C": {"r2SCAN_energy_eV": 0.59, "is": "Si on a site of Al, with a displaced Al atom 5.0 Å from it. Nearest to the guest are 4 O at 1.60 to 1.68 Å."}, "D": {"r2SCAN_energy_eV": 0.59, "is": "Si on a site of Al, with a displaced Al atom 2.9 Å from it. Nearest to the guest are 4 O at 1.62 to 1.69 Å."}, "E": {"r2SCAN_energy_eV": 0.89, "is": "Si on a site of Al, with a displaced Al atom 4.3 Å from it. Nearest to the guest are 4 O at 1.61 to 1.67 Å."}, "F": {"r2SCAN_energy_eV": 0.9, "is": "Si on a site of Al, with a displaced Al atom 3.0 Å from it. Nearest to the guest are 4 O at 1.62 to 1.66 Å."}, "G": {"r2SCAN_energy_eV": 1.0, "is": "Si on a site of Al, with a displaced Al atom 4.8 Å from it. Nearest to the guest are 4 O at 1.62 to 1.66 Å."}, "H": {"r2SCAN_energy_eV": 1.14, "is": "Si between the sites, with a displaced Al atom 2.7 Å from it. Nearest to the guest are 4 O at 1.59 to 1.68 Å."}, "I": {"r2SCAN_energy_eV": 1.32, "is": "Si between the sites. Nearest to the guest are 4 O at 1.58 to 1.67 Å."}, "J": {"r2SCAN_energy_eV": 1.36, "is": "Si between the sites, with a displaced Al atom 2.5 Å from it. Nearest to the guest are 4 O at 1.59 to 1.67 Å."}, "K": {"r2SCAN_energy_eV": 1.47, "is": "Si between the sites. Nearest to the guest are 5 O at 1.60 to 1.92 Å."}, "L": {"r2SCAN_energy_eV": 1.6, "is": "Si between the sites, with a displaced Al atom 2.6 Å from it. Nearest to the guest are 5 O at 1.63 to 1.88 Å."}, "M": {"r2SCAN_energy_eV": 1.73, "is": "Si between the sites. Nearest to the guest are 4 O at 1.62 to 1.68 Å."}, "N": {"r2SCAN_energy_eV": 1.77, "is": "Si 0.4 Å from a site of Al, with a displaced Al atom 2.4 Å from it. Nearest to the guest are 4 O at 1.59 to 1.71 Å."}, "O": {"r2SCAN_energy_eV": 1.91, "is": "Si between the sites. Nearest to the guest are 5 O at 1.65 to 1.92 Å."}}, "hops": [{"hop": 1, "between": ["N", "B"], "largest_moves": "Al by 2.0 Å, Al by 1.2 Å and Si by 0.4 Å", "r2SCAN_energies_along_it_eV": [1.77, 1.85, 1.97, 1.84, 1.65, 1.2, 0.85, 0.58]}, {"hop": 2, "between": ["N", "D"], "largest_moves": "Al by 2.1 Å and Al by 1.4 Å", "r2SCAN_energies_along_it_eV": [1.77, 1.82, 1.88, 2.01, 1.74, 1.54, 1.27, 1.0, 0.59], "is_the_highest": true}, {"hop": 3, "between": ["D", "A"], "largest_moves": "Al by 1.2 Å", "r2SCAN_energies_along_it_eV": [0.59, 0.88, 0.45, 0.11, 0.0]}, {"hop": 4, "between": ["E", "A"], "largest_moves": "Al by 1.6 Å", "r2SCAN_energies_along_it_eV": [0.89, 1.22, 1.09, 0.98, 0.48, 0.13, 0.0]}, {"hop": 5, "between": ["E", "F"], "largest_moves": "Al by 0.7 Å", "r2SCAN_energies_along_it_eV": [0.89, 0.94, 1.04, 1.0, 0.9]}, {"hop": 6, "between": ["F", "G"], "largest_moves": "Al by 1.1 Å", "r2SCAN_energies_along_it_eV": [0.9, 1.05, 1.23, 1.11, 1.0]}, {"hop": 7, "between": ["G", "B"], "largest_moves": "Al by 0.7 Å and O by 0.6 Å", "r2SCAN_energies_along_it_eV": [1.0, 1.11, 0.96, 0.7, 0.58]}, {"hop": 8, "between": ["B", "C"], "largest_moves": "Al by 0.9 Å", "r2SCAN_energies_along_it_eV": [0.58, 0.73, 1.01, 0.73, 0.59]}, {"hop": 9, "between": ["C", "J"], "largest_moves": "Al by 1.3 Å, Al by 1.1 Å and Si by 1.0 Å", "r2SCAN_energies_along_it_eV": [0.59, 0.75, 1.19, 1.79, 1.55, 1.55, 1.55, 1.36]}, {"hop": 10, "between": ["K", "J"], "largest_moves": "O by 0.6 Å", "r2SCAN_energies_along_it_eV": [1.47, 1.5, 1.46, 1.39, 1.36]}, {"hop": 11, "between": ["O", "K"], "largest_moves": "Al by 0.7 Å", "r2SCAN_energies_along_it_eV": [1.91, 1.93, 1.75, 1.56, 1.47]}, {"hop": 12, "between": ["O", "M"], "largest_moves": "O by 0.5 Å", "r2SCAN_energies_along_it_eV": [1.91, 1.91, 1.87, 1.77, 1.73]}, {"hop": 13, "between": ["M", "L"], "largest_moves": "Al by 0.9 Å and Si by 0.6 Å", "r2SCAN_energies_along_it_eV": [1.73, 1.87, 1.97, 1.99, 1.79, 1.6]}, {"hop": 14, "between": ["L", "J"], "largest_moves": "O by 0.9 Å", "r2SCAN_energies_along_it_eV": [1.6, 1.7, 1.84, 1.58, 1.36]}], "a_sequence_of_hops_that_repeats": [1, 2, 3, 4, 5, 6, 7, 1, 2, 3, 4, 5, 6, 7, 8, 9, 10, 11, 12, 13, 14, 9, 8], "at_the_highest_saddle": "Nearest to the guest are 4 O at 1.59 to 1.67 Å."}, "r2SCAN_as_relaxed_by_sites_in_the_supercell_eV": {"80": 2.11, "320": 2.01, "80, for the larger cell's form and saddle": 1.87}, "structures": {"about": "The cells are the host's r²SCAN ones. The atoms are those within 4.5 Å of the guest, in Å from it, as r²SCAN relaxed them. The saddle needn't lie beside the lowest form.", "space_group": "Ia-3d (230)", "conventional_cell_ang": [[12.009, 0.0, 0.0], [0.0, 12.009, 0.0], [0.0, 0.0, 12.009]], "supercell_ang": [[12.009, 12.009, 0.0], [12.009, -12.009, 0.0], [-12.009, 0.0, -12.009]], "lowest_form": ["Si 0.00 0.00 0.00", "O 1.20 -1.00 -0.50", "O -0.52 1.03 -1.17", "O 0.51 1.02 1.18", "O -1.17 -1.06 0.50", "Y -0.01 3.02 0.03", "Y 0.17 -3.02 0.10", "O 1.83 0.91 -2.62", "O -2.55 -0.89 -1.93", "O 2.64 -0.87 1.82", "O -1.80 0.87 2.66", "Al 0.12 1.50 -3.02", "Al -3.06 -1.42 0.05", "Al 3.06 -1.46 0.04", "Al -0.03 1.49 3.05", "O -0.19 -2.72 -2.24", "O 2.36 2.70 -0.34", "O -3.59 0.32 0.36", "O 0.36 -2.69 2.41", "O -2.39 2.72 0.39", "O 0.35 -0.29 3.64", "O 3.64 0.31 -0.33", "Al 3.03 1.52 -1.47", "Al -3.00 1.52 1.54", "Al 1.51 -1.48 3.03", "O -0.20 -0.26 -3.70", "Y 1.50 -1.51 -3.05", "Y 3.06 1.52 1.53", "Y -1.50 -1.50 3.10", "Y -3.15 1.60 -1.42", "Al -1.89 -2.62 -2.34", "O -2.46 -3.14 -0.62", "O 2.41 -3.25 0.40", "O -0.38 3.26 2.40", "O 0.28 3.27 -2.42", "Al -1.91 -0.37 -3.62", "O -1.85 1.66 -3.31", "O 3.33 -2.06 -1.75", "O -3.32 -2.09 1.77", "O 1.77 2.07 3.34"], "highest_saddle": ["Si 0.00 0.00 0.00", "O 1.14 1.04 -0.39", "O -1.01 -0.71 -1.02", "O 0.69 -1.14 1.00", "O -1.08 0.57 1.14", "Al -0.73 -0.82 2.18", "O -0.87 1.64 -2.29", "Y -3.05 -0.03 0.11", "Y 3.05 -0.16 0.34", "Al -1.45 -0.14 -2.79", "O 0.94 -2.77 -1.40", "Al 1.52 2.93 0.34", "O 0.86 2.46 2.08", "O 0.36 -0.51 -3.30", "O 2.74 -0.52 -2.02", "Al -1.48 2.88 -1.18", "O -0.28 3.46 -0.03", "Y 1.60 1.37 -2.77", "Al 1.54 -1.66 -2.66", "O -2.72 2.29 -0.05", "O -0.01 0.13 3.57", "O -2.52 -2.45 0.76", "Al 1.54 -3.34 0.31", "Y -1.47 -3.21 -1.18", "Al 1.44 1.33 3.27", "O 2.63 0.13 2.76", "O -0.68 -2.33 2.96", "Y -1.53 3.02 1.83", "O -3.25 0.23 -2.10", "O -0.23 -3.89 0.66", "O 3.26 2.21 0.73", "O -2.84 -0.52 2.91", "O 2.12 3.20 -1.44", "O 3.23 -2.54 0.03", "O -2.05 -1.94 -3.03", "Al -1.47 -3.45 1.81", "Y 1.71 -1.77 3.58", "Al -1.78 0.29 4.12"]}, "warnings_in_any_run_including_those_set_aside": {"cutoff_below_recommended": "The cutoff of 420 eV is below the recommended 500 eV.", "lost_moment": "An atom or the cell lost its initial magnetic moment.", "changed_orbitals": "An atom's p, d or f electrons moved to other orbitals or atoms between two SCF runs.", "neb_end_point": "The first end point is at least 0.482 eV higher than another geometry on the same side of the energy maximum, so the barrier from this end point is underestimated.", "barrier_in_doubt": "The path is highest at an end point, so it has no barrier, to the accuracy of force_tolerance."}, "run_times": ["a first look at one charge, with several r²SCAN relaxations side by side, in our DFT code (81 atoms): 259 s on 16 vCPUs (AMD EPYC).", "a stretch of the search, which is many r²SCAN relaxations and elastic bands, in our DFT code, 5 runs (81 to 321 atoms): 1,145 to 6,325 s each on 16 vCPUs (AMD EPYC).", "r²SCAN single point, in our DFT code, 2 runs (81 atoms): 14 to 16 s each on 16 vCPUs (AMD EPYC).", "r²SCAN single point, at the higher cutoff and on the finer mesh, in our DFT code, 6 runs (321 atoms): 83 to 92 s each on 16 vCPUs (AMD EPYC).", "relaxations in r²SCAN and then in HSE06, in our DFT code (81 atoms): 50 s on 16 vCPUs (AMD EPYC).", "elastic bands in r²SCAN and then in HSE06, with their ends' relaxations, in our DFT code, 5 runs (81 atoms): 235 to 347 s each on 16 vCPUs (AMD EPYC).", "HSE06 single point, in our DFT code (81 atoms): 40 s on 16 vCPUs (AMD EPYC).", "r²SCAN single points that test a closed shell against spin-polarised states, in our DFT code, 3 runs (81 to 321 atoms): 43 to 189 s each on 16 vCPUs (AMD EPYC)."]}